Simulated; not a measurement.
{"formula": "Sr2GaTaO6", "space_group": "C2/m", "property": "lattice thermal conductivity", "of": {"temperature_K": 300}, "method": {"name": "the phonons' Boltzmann equation with three-phonon, four-phonon and isotope scattering, and wave-like tunnelling between branches, on forces from r²SCAN", "program": "The DFT code, phono3py 4.13 and FourPhonon 1.3, with our own scripts for the force constants", "known_error": "In our test of r²SCAN near 300 K on 44 crystals that are bonded in three dimensions, it lay typically 13% above single crystals' measured values and 50% above polycrystals', and one in ten was off by a factor of 2."}, "notes": ["The conductivity is a mean over directions, for the perfect lattice as it is at 0 K, whether or not that survives to this temperature.", "The force constants were fitted to the forces in 142 randomly displaced supercells, with Born charges found by perturbation theory with r²SCAN.", "The strongest bonds set the cubic forces' share, which says little of a loosely held atom.", "The carriers' medians are weighted by the heat that each mode carries, and that of the free path needn't be the product of the other two. These medians follow whichever modes still carry the heat, so more scattering can raise them.", "Branches are counted from the lowest at each wavevector.", "The phonons' mesh has 810 wavevectors, and a listed mode's share of the heat is that of all its equivalent wavevectors together. The modes nearest Γ also stand for the longer waves that the mesh misses, so their shares, and those of the lowest frequencies, depend on the mesh. The four-phonon rates are sampled at random, so the lifetime and share of a mode that is scattered mostly that way can be far off.", "Tunnelling between branches is in the conductivity, and is left out of the shares of the heat and of the medians.", "An element's sites are numbered in the order in which the structure lists them.", "Wavevectors q are in the reciprocal axes of the conventional cell.", "The values leave out spin–orbit coupling.", "The remaining notes are on the crystal's structure and ground state.", "In a wide-gap oxide of Ti, V, Nb, Ta, Mo or W, the gap in r²SCAN is typically 0 to 15% below the measured edge of absorption, by our tests."], "structure": {"cell": {"a": 9.651, "b": 5.574, "c": 5.592, "beta": 125.39}, "sites": [["Sr", "4i", 0.2503, 0, 0.7515], ["Ga", "2a", 0, 0, 0], ["Ta", "2d", 0, 0.5, 0.5], ["O", "4i", 0.25, 0, 0.2885], ["O", "8j", 0.0197, 0.25, 0.7695]], "relaxed_in": "r²SCAN", "starting_structure": "a calculated one from the Alexandria database"}, "values": {"conductivity_W_per_m_K": 4.6, "conductivity_by_axis_W_per_m_K": {"a": 4.5, "b": 4.6, "c": 5.0}, "principal_conductivities_W_per_m_K": [4.2, 4.6, 5.0], "isotopically_pure_conductivity_W_per_m_K": 4.6, "conductivity_in_100_nm_grains_W_per_m_K": 4.0, "conductivity_by_axis_within_one_100_nm_grain_W_per_m_K": {"a": 3.9, "b": 4.1, "c": 4.3}, "frequency_below_which_heat_is_carried_in_100_nm_grains_cm-1": {"50%": 144, "90%": 354}, "percent_of_heat_by_the_lowest_three_branches_in_100_nm_grains": 38, "lattice_thermal_diffusivity_mm2_per_s": 1.7, "isochoric_heat_capacity_MJ_per_m3_K": 2.71, "heat_carriers": {"median_free_path_nm": 3.9, "median_speed_km_per_s": 2.9, "median_lifetime_ps": 1.8, "percent_of_heat_capacity_that_carries_half_the_heat": 6.7}, "frequency_below_which_heat_is_carried_cm-1": {"50%": 111, "90%": 342}, "percent_of_heat_by_frequency_cm-1": {"0 to 50": 15, "50 to 100": 32, "100 to 150": 11, "150 to 200": 13, "200 to 250": 5, "250 to 300": 6, "300 to 350": 8, "350 to 400": 4, "400 to 450": 2, "over 450": 4}, "percent_of_heat_by_branch": {"1": 13, "2": 20, "3": 12, "4": 5, "5": 3, "6": 1, "7 to 30": 46}, "modes_that_carry_the_most_heat": [{"branch": 3, "at": "q = (1/5, 0, −1/9)", "equivalent_wavevectors": 2, "frequency_cm-1": 51, "speed_km_per_s": 6.5, "lifetime_ps": 18, "percent_of_heat": 3.0}, {"branch": 3, "at": "q = (0, 0, 1/9)", "equivalent_wavevectors": 2, "frequency_cm-1": 55, "speed_km_per_s": 6.6, "lifetime_ps": 13, "percent_of_heat": 2.3}, {"branch": 3, "at": "q = (0, 1/9, 0)", "equivalent_wavevectors": 2, "frequency_cm-1": 44, "speed_km_per_s": 6.5, "lifetime_ps": 13, "percent_of_heat": 1.9}, {"branch": 2, "at": "q = (1/5, 0, 0)", "equivalent_wavevectors": 2, "frequency_cm-1": 32, "speed_km_per_s": 3.6, "lifetime_ps": 29, "percent_of_heat": 1.6}, {"branch": 2, "at": "q = (1/5, 1/9, −1/9)", "equivalent_wavevectors": 4, "frequency_cm-1": 39, "speed_km_per_s": 3.6, "lifetime_ps": 18, "percent_of_heat": 1.5}, {"branch": 2, "at": "q = (0, 1/9, 1/9)", "equivalent_wavevectors": 4, "frequency_cm-1": 40, "speed_km_per_s": 3.5, "lifetime_ps": 18, "percent_of_heat": 1.5}, {"branch": 4, "at": "q = (1/5, 0, 0)", "equivalent_wavevectors": 2, "frequency_cm-1": 54, "speed_km_per_s": 6.2, "lifetime_ps": 6.3, "percent_of_heat": 1.0}, {"branch": 2, "at": "q = (1/5, 0, −1/9)", "equivalent_wavevectors": 2, "frequency_cm-1": 28, "speed_km_per_s": 3.6, "lifetime_ps": 18, "percent_of_heat": 0.9}], "heat_capacity_weighted_anharmonic_linewidth_percent_of_frequency": 3.0, "cubic_forces_at_classical_thermal_displacements_percent_of_harmonic": 14, "four_phonon_percent_of_heat_carrying_phonons_scattering": 16, "tunnelling_percent_of_conductivity": 12}, "ground_state": {"method": "r²SCAN", "program": "dft", "energy_above_hull_meV_per_atom": 0, "magnetic_order": "none"}, "notes_on_the_results": {"notes": ["The direction of the lowest principal value lies 2° from the normal to b and c.", "The conductivity would be 19% higher without four-phonon scattering, and 3% lower in the relaxation-time approximation.", "Our own correction for the longest sound waves, which phono3py's mesh samples poorly, gives 8% of the conductivity.", "The grains' walls are taken to scatter every phonon. The conductivity in grains includes 0.57 W/(m K) of tunnelling, which was calculated again with the walls' scattering added to the modes' widths. The values by axis within one grain include tunnelling.", "Tunnelling isn't calculated again for the mean values without four-phonon scattering and with one isotope of each element, but is held at 0.56 W/(m K).", "By the fitted force constants, the lowest optical mode at Γ is 41 cm⁻¹, with 100% of its kinetic energy on O (99% on O2); and the lowest mode of the waves that double the cell, at the zone-boundary point q = (1, 0, 0), is 38 cm⁻¹, with 71% of its kinetic energy on O (71% on O2) and 29% on Sr. Under 40 cm⁻¹ the fit can be off by tens of cm⁻¹, and can hide a weak instability. A mode can be low because its atoms are heavy, so these shares needn't show which atom is held most loosely.", "A separate calculation of its harmonic spectrum, by frozen waves, found no imaginary mode at its own wavevectors."]}, "run_times": {"this_property": ["Drawing of randomly displaced supercells: 2 s on 4 vCPUs (AMD EPYC).", "r²SCAN single point, 122 runs: from 13 s (30 atoms, 12 k-points) to 40 s (40 atoms, 12 k-points) on 4 vCPUs (Intel Xeon), summing to 52 min.", "r²SCAN single point, 24 runs (50 atoms): from 5 s to 17 s (both of those: 9 k-points) on 16 vCPUs, summing to 3.4 min.", "r²SCAN DFPT permittivity and Born charges with their ground state (10 atoms, 4×4×4 k-mesh, further k-points of its own for the field's response): 13 s on 16 vCPUs (Intel Xeon).", "phono3py and FourPhonon, phonon Boltzmann transport with three-phonon scattering and randomly sampled four-phonon processes, after a fit of force constants to given forces (10 atoms, 810 three-phonon q-points): 4.3 min on 16 vCPUs (Intel Xeon).", "Together these used 5.6 vCPU-hours."]}}